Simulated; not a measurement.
{"series": "Reduction of V(III) with only water's ligands, at a net charge of q, to V(II), with no proton", "what_changes": "the net charge q, by protons", "about": "These values are gathered from the members' own records, and the series may have further members that aren't given here. A pair of members is compared in the methods that have both. The methods disagree on it if two put it in opposite orders, each by more than any stated margin, and it's otherwise too close to tell if one is within that margin. Signs are counted likewise. A percentage is null where the mean size is within the margin. Agreement between methods doesn't show that they're right.", "quantities": [{"quantity": "standard potential against the hydrogen electrode, in V, with 12 outer waters", "methods_and_checks": ["Single points in def2-TZVPD and SMD water, with any CCSD(T) in a local approximation (DLPNO) and near its basis limit, on B3LYP-D4's structures and vibrations of the lowest forms that a learned potential proposed, at 25 °C. Any CCSD(T) has ωB97M-V's outer waters. All methods share their arrangements, which scatter by about 6 kJ/mol a solute, so small differences between members may be chance. Against 76 potentials that were measured, or follow from measured constants, ωB97M-V's values with 12 outer waters were 0.20 V off on average (34% of their mean size), with a mean error of +0.12. The other methods' average misses were: PBE0-D3(BJ) 0.19, r²SCAN-D4 0.31, CCSD(T) 0.08 (on 12). Between like-charged cases that differ only in the ion or the ligand, the 104 changes were off by 35% of their measured mean size, and 96% of the 83 of 0.2 V or more had the right sign. Within one oxidation state, the 46 changes were off by 14% of their measured mean size, and 100% of the 35 of 0.2 V or more had the right sign. The check of ωB97M-V, whose marks were 0.3 V, 50% and 85%, was passed."], "members": [{"member": "q = +3", "note": "[V(H₂O)₆]³⁺ + e⁻ ⇌ [V(H₂O)₆]²⁺.", "ωB97M-V": -0.19, "PBE0-D3(BJ)": -0.19, "r²SCAN-D4": -0.42}, {"member": "q = +2", "note": "[V(OH)(H₂O)₅]²⁺ + e⁻ ⇌ [V(OH)(H₂O)₅]⁺.", "ωB97M-V": -0.47, "PBE0-D3(BJ)": -0.42, "r²SCAN-D4": -0.67}], "agreement": {"margin": 0.05, "all methods": {"on_each_member's_sign": {"agree": 2, "disagree": 0}, "on_each_pair's_order": {"agree": 1, "disagree": 0}}, "PBE0-D3(BJ) against ωB97M-V": {"on_each_member's_sign": {"agree": 2, "disagree": 0}, "on_each_pair's_order": {"agree": 1, "disagree": 0}, "mean_difference": 0.025, "mean_absolute_difference_as_percent_of_the_mean_size": 7.6, "mean_absolute_difference_in_changes_between_members_as_percent_of_their_mean_size": 17.9}, "r²SCAN-D4 against ωB97M-V": {"on_each_member's_sign": {"agree": 2, "disagree": 0}, "on_each_pair's_order": {"agree": 1, "disagree": 0}, "mean_difference": -0.215, "mean_absolute_difference_as_percent_of_the_mean_size": 65.2, "mean_absolute_difference_in_changes_between_members_as_percent_of_their_mean_size": 10.7}}}, {"quantity": "standard potential against the hydrogen electrode, in V, with no outer waters", "methods_and_checks": ["Single points in def2-TZVPD and SMD water, with any CCSD(T) in a local approximation (DLPNO) and near its basis limit, on B3LYP-D4's structures and vibrations of the lowest forms that a learned potential proposed, at 25 °C. Each species' form was chosen by ωB97M-V, allowing for outer waters, and so needn't be its lowest without them, or in another method. Against 76 potentials that were measured, or follow from measured constants, ωB97M-V's values with no outer waters were 0.47 V off on average (83% of their mean size), with a mean error of +0.43. The other methods' average misses were: PBE0-D3(BJ) 0.36, r²SCAN-D4 0.27, LC-ωPBE-D3(BJ) 0.44, CCSD(T) 0.29 (on 12). Between like-charged cases that differ only in the ion or the ligand, the 104 changes were off by 29% of their measured mean size, and 99% of the 83 of 0.2 V or more had the right sign. Within one oxidation state, the 46 changes were off by 18% of their measured mean size, and 100% of the 35 of 0.2 V or more had the right sign. The check of ωB97M-V, whose marks were 0.3 V, 50% and 85%, was missed."], "members": [{"member": "q = +3", "note": "[V(H₂O)₆]³⁺ + e⁻ ⇌ [V(H₂O)₆]²⁺.", "ωB97M-V": 0.74, "PBE0-D3(BJ)": 0.57, "r²SCAN-D4": 0.38, "LC-ωPBE-D3(BJ)": 0.66}, {"member": "q = +2", "note": "[V(OH)(H₂O)₅]²⁺ + e⁻ ⇌ [V(OH)(H₂O)₅]⁺.", "ωB97M-V": -0.3, "PBE0-D3(BJ)": -0.51, "r²SCAN-D4": -0.74, "LC-ωPBE-D3(BJ)": -0.41}], "agreement": {"margin": 0.05, "all methods": {"on_each_member's_sign": {"agree": 2, "disagree": 0}, "on_each_pair's_order": {"agree": 1, "disagree": 0}}, "PBE0-D3(BJ) against ωB97M-V": {"on_each_member's_sign": {"agree": 2, "disagree": 0}, "on_each_pair's_order": {"agree": 1, "disagree": 0}, "mean_difference": -0.19, "mean_absolute_difference_as_percent_of_the_mean_size": 36.5, "mean_absolute_difference_in_changes_between_members_as_percent_of_their_mean_size": 3.8}, "r²SCAN-D4 against ωB97M-V": {"on_each_member's_sign": {"agree": 2, "disagree": 0}, "on_each_pair's_order": {"agree": 1, "disagree": 0}, "mean_difference": -0.4, "mean_absolute_difference_as_percent_of_the_mean_size": 76.9, "mean_absolute_difference_in_changes_between_members_as_percent_of_their_mean_size": 7.7}, "LC-ωPBE-D3(BJ) against ωB97M-V": {"on_each_member's_sign": {"agree": 2, "disagree": 0}, "on_each_pair's_order": {"agree": 1, "disagree": 0}, "mean_difference": -0.095, "mean_absolute_difference_as_percent_of_the_mean_size": 18.3, "mean_absolute_difference_in_changes_between_members_as_percent_of_their_mean_size": 2.9}}}]}